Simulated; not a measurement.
{"formula": "La2RhGe3", "space_group": "Pmm2", "property": "optical response and colour of a metal", "method": {"name": "r²SCAN", "program": "dft", "known_error": "In our tests on 21 metals, its reflectance near 633 nm missed the measured one by 4 percentage points in the median, but by 19 to 28 in copper, TiN and AuAl₂, and in an earlier test by 38 in VN."}, "notes": ["The spectrum is that of independent particles, without local fields or spin–orbit coupling. The free electrons' damping isn't calculated, but taken as 0.1 eV. The transitions between bands are smeared by 0.1 eV, and their lifetimes, which would smooth peaks and dips, are left out.", "A reflectance is a flat surface's at normal incidence, and the colour is that of its mirror reflection in daylight. They and ε are means over polarisations. The film is free-standing and has that mean ε, and the sunlight is AM1.5G. The sphere is far smaller than the wavelength, and a value for a range is a mean over photon energy.", "r²SCAN misplaces the f levels of La, so the transitions from or to them are unreliable.", "The lowest plasmon is taken as the first energy at which ε₁ rises through zero with an ε₂ under 2, or under 5 if that zero is sharp. The strongest peak of energy loss can lie far higher. Over 8 eV ε₁ often grazes zero, so the plasmon can be many eV wide, and another zero could have counted. Its energy hasn't been tested against measurement."], "structure": {"cell": {"a": 4.303, "b": 4.337, "c": 7.404}, "sites": [["La", "1a", 0, 0, 0], ["La", "1b", 0, 0.5, 0.4845], ["Rh", "1c", 0.5, 0, 0.318], ["Ge", "1c", 0.5, 0, 0.6468], ["Ge", "1d", 0.5, 0.5, 0.164], ["Ge", "1d", 0.5, 0.5, 0.8263]], "relaxed_in": "r²SCAN", "starting_structure": "a guess, made by putting other elements into another crystal's structure, and relaxing or resizing it with learned potentials"}, "values": {"unscreened_plasma_energy_of_free_electrons_eV": 2.59, "least_unscreened_plasma_energy_over_polarisations_eV": 1.94, "polarisation_of_plasmon_and_onset": "along b", "lowest_plasmon_eV": 13.75, "interband_onset_eV": null, "reflectance_percent": {"450 nm": 47, "550 nm": 53, "633 nm": 52, "650 nm": 53}, "permittivity_at_633_nm": {"ε1": 2.7, "ε2": 20}, "interband_ε2": {"0.5 eV": 54, "0.75 eV": 38, "1 eV": 30, "1.25 eV": 25, "1.5 eV": 19, "2 eV": 19, "3 eV": 12, "5 eV": 9.9}, "colour_CIELAB": {"L*": 77, "a*": -2, "b*": 5, "C*": 6}, "sunlight_absorbed_by_an_opaque_piece_percent": 47, "daylight_through_a_10_nm_film_percent": 24, "width_of_hyperbolic_range_eV": 0.0, "absorption_of_a_small_sphere_in_water_um2_per_um3": {"400 to 700 nm": 16, "700 to 1350 nm": 5.0}, "mean_interband_ε2_from_800_to_2500_nm": 31}, "ground_state": {"method": "r²SCAN", "program": "dft", "energy_above_hull_meV_per_atom": 48, "magnetic_order": "none"}, "notes_on_the_results": {"notes": ["The free electrons' plasma energy is 2.59 eV (2.7 along a, 3.0 along b and 1.9 along c). The plasmon is given for light polarised along b, where the crystal conducts best. That polarisation's ε₁ first rises through zero at 0.73 eV, but with an ε₂ of 52 that is too damped to count as a plasmon. The lowest zero that is sharp, or has little loss, is the plasmon at 13.75 eV.", "For light polarised along b, the ε₂ of the transitions between bands is already over 1 at 0.3 eV, the lowest energy that is looked at, so no onset is given. A clear window, in which it stays under 1 just above the plasmon, is looked for only where the plasmon lies under 5 eV.", "At 633 nm, by axis, ε is 6.1 + 20i along a, −3.3 + 18i along b and 5.2 + 21i along c. Depending on the polarisation, it reflects 50% along a, 56% along b and 51% along c, a contrast of 6 points.", "The absorption of a small sphere of it in water has no strong, clear peak between 0.5 and 5 eV, but rises to 51 μm² per μm³ by 5 eV. The sphere's plasmon needs ε₁ near −3.5 and a small ε₂.", "From 0.82 eV to 1.71 eV, ε₁ is negative for one polarisation and positive for another, and that is the widest of several such stretches. But to count as hyperbolic it has to be larger in size than ε₂ in both, and no such range is 0.05 eV wide. Within that stretch it comes nearest at 1.36 eV, where ε is 13 + 12i along a, −12 + 27i along b and 4.2 + 25i along c.", "The remaining notes are on the crystal's structure and ground state.", "The crystal lies 48 meV per atom above another structure of this formula, one built by analogy with a form of La₂RhSi₃, in space group P6/mmm."]}, "run_times": {"this_property": ["r²SCAN single point with independent-particle optics (6 atoms, 392 k-points, 196-point k-mesh for the optics, 110 bands, k·p interpolation between the k-points): 2.5 min on 4 vCPUs (Intel Xeon)."]}}